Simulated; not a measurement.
{"formula": "MgSe2O5", "space_group": "Pbcn", "property": "point defect", "of": {"defect": "N on O's site", "site": ["O", "4c", 0, 0.4315, 0.25]}, "method": {"name": "r²SCAN supercell at one k-point, searched from several starting structures in PBEsol, corrected for its size, and set against HSE06's band edges", "program": "VASP 6.6.1, with our DFT code for the band edges and the permittivity, and pydefect 0.10.1 for the correction", "known_error": "Twenty-four acceptors' levels were 0.26 eV from measured ones on average, and mostly too deep; formation energies were 0.5 eV off for Schottky and Frenkel pairs, nearly all in halides, and a like calculation of neutral oxygen vacancies was 0.8 eV off."}, "notes": ["N₂ and O₂ are taken as no richer than at 1000 K and 1 bar, and all else is at 0 K.", "The remaining notes are on the crystal's structure and ground state.", "The gap in r²SCAN is typically 20 to 30% too narrow, by our tests."], "caution": "Some of these results are doubtful; see the notes after them.", "values": {"host_band_gap_eV": 4.4, "stable_charges": [1, 0, -1], "transition_levels": [{"charges": "+1/0", "above_valence_band_eV": 0.23, "below_conduction_band_eV": 4.17}, {"charges": "0/-1", "above_valence_band_eV": 1.41, "below_conduction_band_eV": 2.99}], "formation_energy_with_fermi_level_at_valence_band_top_eV": {"+1": 3.59, "0": 3.82, "-1": 5.22}, "formation_energy_with_fermi_level_in_mid_gap_eV": 3.02, "growth_for_these_energies": {"favours_the_defect": "most", "chemical_potentials_from_elements_at_0_K_eV": {"N": -1.03, "O": -1.18}, "in_equilibrium_with": ["N₂ gas at 1000 K and 1 bar", "elemental Se", "solid MgSeO₃ (structure by analogy)"]}, "unpaired_electrons": {"+1": 0, "0": 1, "-1": 0}, "capture_of_a_carrier": {"charge_before": 0, "captures": "electron", "zero_phonon_line_eV": 2.99, "relaxation_energy_eV": 0.66, "mean_phonon_energy_meV": 67, "huang_rhys_factor": 9.9, "classical_barrier_to_nonradiative_capture_eV": 2.04, "emission_peak_if_radiative_eV": 2.33, "emission_width_at_300_K_eV": 0.54}}, "structure": {"cell": {"a": 6.825, "b": 10.39, "c": 6.044}, "sites": [["Mg", "4c", 0, 0.0601, 0.25], ["Se", "8d", 0.1329, 0.3456, 0.0304], ["O", "4c", 0, 0.4315, 0.25], ["O", "8d", 0.1576, 0.0679, 0.5477], ["O", "8d", 0.1912, 0.2086, 0.1572]], "relaxed_in": "r²SCAN", "starting_structure": "a calculated one from the Materials Project"}, "ground_state": {"method": "r²SCAN", "program": "our DFT code", "energy_above_hull_meV_per_atom": 0, "magnetic_order": "none"}, "notes_on_the_results": {"notes": ["Charges from +1 to −1 were calculated, in a supercell of 128 atoms whose images lie 12.4 Å apart. There, at one mean-value k-point, away from Γ, VASP relaxed eleven defect structures with PBEsol, and then, with r²SCAN, the best at each charge that the defect held. A relaxation stops, often at its first step in the second functional, once it is predicted to gain under 4 meV more in the first or 8 meV in the second, and that gain is counted. One that runs out of steps may have up to 50 meV left. The size correction (after Kumagai and Oba) uses a static permittivity of 6.8 to 11.4 by axis. Of three sites it is on the one that is lowest at a charge of −1, by 0.33 and 0.77 eV in PBEsol. Its other charges were started only there, and on another site its levels may differ.", "Aligned by the mean electrostatic potential, HSE06's valence-band top lies 0.53 eV below r²SCAN's, and its conduction-band bottom 0.37 eV above r²SCAN's, whose gap is 3.50 eV with the supercell's settings. Unless it is said below, a deep level stays put while those edges move, so its depth changes by that edge's shift.", "At a charge of −1, it has 2 Se at 1.79 Å, where O had 2 Se at 1.84 Å. At a charge of 0, with one unpaired electron and 58% of the atoms' spin on one N, it has 2 Se at 1.83 Å, where O had 2 Se at 1.84 Å. At a charge of +1, it has 2 Se at 1.79 Å, where O had 2 Se at 1.84 Å.", "At a charge of 0 the defect can capture an electron from the conduction-band bottom, which frees 2.99 eV. The atoms then move, by 2.0 amu^½ Å in mass-weighted distance, and give 0.66 eV to phonons, so the emission peaks at 2.33 eV. Of that relaxation, 0.29 eV is the correction for the cell's size, mostly for the ions' polarisation beyond it. The motion and its forces are only those within the cell. By the forces that set off that motion, the phonons' mean energy is 67 meV, and so the Huang–Rhys factor is 9.9. That makes the band 0.50 eV wide at half its height in the cold, and 0.54 eV at 300 K. The two states' parabolas cross 2.0 eV up, which is the classical barrier to capture without light. Any error in HSE06's gap passes into these energies. Stiff modes rule the phonons' mean energy, so the Huang–Rhys factor is a lower bound. The electron is taken from its band's edge, though by this method it first traps itself in this crystal, by 1.22 eV, which would lower the zero-phonon line by as much. In our tests in GaN, this method's emission peaks were 0.15 to 0.9 eV too low.", "The level (+1/0) lies inside r²SCAN's own valence band, and would leave the gap if it moved with that edge to HSE06's. Only the nearest neighbours are listed, so longer bonds may be left out. HSE06 often makes so wide a gap too narrow, by a few tenths of an eV or, in the widest, by over 2 eV, so levels may lie further from one edge or both than is given, and one just inside the true gap may be missed. The edges' error also passes into the formation energies of charged states, and of those with a shallow or localised carrier."]}, "run_times": {"this_property": ["Our DFT code, r²SCAN single point (32 atoms, 24 k-points): 16 s on 4 vCPUs (AMD EPYC).", "Our DFT code, HSE06 single point with band energies (32 atoms, 18 k-points, bands at 1 k-point): 92 s on 16 vCPUs (AMD EPYC).", "Our DFT code, r²SCAN single point with band energies (32 atoms, 75 k-points, bands at 4 k-points): 11 s on 16 vCPUs (AMD EPYC).", "Our DFT code, r²SCAN DFPT Γ-point phonons, permittivity and Born charges with their ground state (32 atoms, 24 k-points, further k-points of its own for the field's response): 2.1 min on 16 vCPUs (AMD EPYC).", "pydefect, finite-size charge corrections, 12 runs: 2 to 3 s each on 4 vCPUs, summing to 27 s.", "Its runs, timed or not, include those on the perfect crystal, and any on an element, but not those behind its hull of competing phases."]}}